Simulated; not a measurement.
{"formula": "MgB2", "space_group": "P6/mmm", "property": "surface energy and work function", "of": {"face": "(0 0 0 1)", "termination": "half a plane of Mg, with 2 B at 1.76 Å beneath it as cut"}, "method": {"name": "r²SCAN on a slab", "program": "dft", "known_error": "In our r²SCAN tests, work functions were 0.2 eV too low on average and up to 0.7 (37 faces of 16 crystals), and five elements' mean surface energies within 21% of measurement; compounds' are untested."}, "notes": ["The surface stress is rough: in our test on one face of a metal, it went from 0.8 to 1.9 N/m with the mesh and the thickness.", "The cut leaves half of one plane on each side, and a face that ends in a whole plane can have very different values.", "The cut breaks 73.6 Mg–B (2.49 Å) and 24.5 Mg–Mg (3.07 Å) bonds per nm², for the two new faces together.", "The slab is bare and stoichiometric. A learned potential (PET-OMat) chose its cut and starting positions, from which r²SCAN relaxed it. A reconstruction may have been missed, and no other thickness was tried."], "structure": {"cell": {"a": 3.068, "c": 3.514}, "sites": [["Mg", "1a", 0, 0, 0], ["B", "2d", "1/3", "2/3", 0.5]], "relaxed_in": "r²SCAN", "starting_structure": "a measured one from the Crystallography Open Database", "slab": {"atoms": 24, "thickness_A": 14.1, "surface_cell": {"a": 3.07, "b": 5.31, "gamma": 90.0}}}, "values": {"surface_energy_J_per_m2": 2.09, "work_function_eV": 3.58, "tensile_surface_stress_averaged_over_directions_N_per_m": 0.8, "outer_atoms_move_out_from_slab_middle_A": {"Mg": -0.22}}, "ground_state": {"method": "r²SCAN", "program": "dft", "energy_above_hull_meV_per_atom": 0, "magnetic_order": "none"}, "run_times": {"this_property": ["The learned potential PET-OMat, first guess at the structure, which DFT may not use (3 atoms): 10 s on 4 vCPUs (AMD EPYC).", "The learned potential PET-OMat, screening and relaxations of candidate slabs, 3 runs (at most 112 atoms): from 17 s (1 face) to 2.2 min (12 faces) on 16 vCPUs (Intel Xeon), summing to 2.8 min.", "r²SCAN relaxation in a fixed cell, 4 runs (cell with vacuum): from 32 s (18 atoms, 132 k-points, 4 steps) to 3.1 min (36 atoms, 72 k-points, 7 steps) on 16 vCPUs (AMD EPYC), summing to 5.0 min.", "r²SCAN single point, 5 runs: from 5 s (6 atoms, 3,762 k-points) to 23 s (36 atoms, 144 k-points, cell with vacuum) on 16 vCPUs (AMD EPYC), summing to 84 s.", "r²SCAN single point, 3 runs: from 12 s (3 atoms, 7,200 k-points) to 25 s (6 atoms, 3,600 k-points) on 4 vCPUs, summing to 58 s.", "Together these used 2.5 vCPU-hours.", "These runs were for 4 cuts of its faces together."]}}